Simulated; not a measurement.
{"formula": "Ga2Sn2S5", "space_group": "Pna2_1", "property": "relaxed structure and ground state", "method": {"name": "vdW-DF3-opt2", "program": "VASP 6.6.1", "in_general": "The crystal is relaxed with density functional theory in VASP, a plane-wave PAW code, using vdW-DF3-opt2, a nonlocal van der Waals functional, with spin. DFT starts from a learned potential's guess (PET-MAD or PET-OMat) where that lies near the starting structure, and from the starting structure too where the guess goes far. A few collinear magnetic orders are tried wherever a moment survives, and the relaxation keeps the starting symmetry unless such an order lowers it. All this is at 0 K, for perfectly ordered crystals, without zero-point energy, spin–orbit coupling or a Hubbard U. VASP gives the energies, forces and stresses, and our own optimiser moves the atoms and the cell, with the stress corrected for the finite cutoff."}, "structure": {"cell": {"a": 12.417, "b": 6.228, "c": 10.9}, "sites": [["Ga", "4a", 0.1799, 0.1412, 0], ["Ga", "4a", 0.2328, 0.6341, 0.17], ["Sn", "4a", 0.0203, 0.4454, 0.5254], ["Sn", "4a", 0.0472, 0.0505, 0.3019], ["S", "4a", 0.0013, 0.1331, 0.0593], ["S", "4a", 0.0591, 0.6339, 0.249], ["S", "4a", 0.1708, 0.9547, 0.8175], ["S", "4a", 0.2133, 0.4874, 0.6498], ["S", "4a", 0.2254, 0.4917, 0.977]], "relaxed_in": "vdW-DF3-opt2", "starting_structure": "a measured one from the Crystallography Open Database", "before_relaxation": {"space_group": "Pna2_1", "cell": {"a": 12.41, "b": 6.22, "c": 10.88}, "sites": [["Ga", "4a", 0.1804, 0.145, 0], ["Ga", "4a", 0.2321, 0.6374, 0.1695], ["Sn", "4a", 0.0212, 0.4455, 0.527], ["Sn", "4a", 0.0452, 0.0508, 0.3004], ["S", "4a", 0.0031, 0.138, 0.0578], ["S", "4a", 0.0595, 0.6377, 0.246], ["S", "4a", 0.1711, 0.964, 0.8156], ["S", "4a", 0.2142, 0.4879, 0.6471], ["S", "4a", 0.2271, 0.4934, 0.9778]]}}, "values": {"volume_Å3_per_atom": 23.42, "density_g_per_cm3": 4.23, "formation_energy_eV_per_atom": -0.644, "band_gap_eV": 1.54, "least_direct_gap_eV": 1.6, "magnetic_order": "none"}, "measured": ["Measured at an unlisted temperature: a = 12.410 Å, b = 6.220 Å and c = 10.880 Å (Acta Crystallographica C 39, 814, 1983; COD 2020143). The relaxed volume is 0.4% larger. In the measured cell, the relaxed fractional coordinates put every atom within 0.06 Å of its measured place."], "notes_on_the_results": {"notes": ["Relaxed Ga₂Sn₂S₅: space group Pna2_1, 36 atoms in the primitive cell, 23.42 Å³ per atom, 4.23 g/cm³", "Neighbours: Ga1 and Ga2 have 4 S at 2.27 to 2.32 Å [GaS₄ tetrahedron, angles 101 to 118°]. Sn1 has 5 S (3 at 2.66 to 2.76 and 2 at 3.12 to 3.27 Å) [1 more S at 3.63 Å]. Sn2 has 4 S (3 at 2.66 to 2.75 and 1 at 3.09 Å) [SnS₄, all to one side, with angles of 75 to 154°; 2 more S at 3.43 Å]. S1 and S2 have 1 Ga at 2.31 to 2.32 Å and 3 Sn (2 at 2.66 to 2.75 and 1 at 3.09 to 3.27 Å). S3 and S4 have 2 Ga at 2.30 to 2.31 Å (107 to 109° apart) and 1 Sn at 2.71 to 2.76 Å. S5 has 2 Ga at 2.27 and 2.28 Å (106° apart) and 1 Sn at 3.12 Å. The shortest Sn–Sn distance is 3.48 Å, Ga–Sn 3.55 Å and Ga–Ga 3.64 Å.", "Formation energy: −0.644 eV per atom, from α-Ga (space group Cmce), white Sn (space group I4_1/amd; vdW-DF3-opt2 puts this form 13 meV per atom lower than grey Sn) and orthorhombic S₈ (space group Fddd).", "Magnetism: no moments survive from a start with parallel spins.", "Band gap (vdW-DF3-opt2): 1.54 eV, indirect, from a point near k = (0, 0.25, 0) to a point near k = (0.5, 0.34, 0.07). At their nearest, the two edges' k-points lie 0.27 Å⁻¹ apart. The least direct gap is 1.60 eV, at a point near k = (0.02, 0.3, 0.02). Here k is in the reciprocal axes of the conventional cell."]}, "run_times": {"this_calculation": ["The learned potential PET-MAD, first guess at the structure, which DFT may not use (36 atoms): 17 s on 4 vCPUs (AMD EPYC).", "VASP, vdW-DF3-opt2 single point, 2 runs (36 atoms): 3.7 min (8 k-points, spin-polarised, light settings) and 7.2 min (45 k-points) on 32 vCPUs.", "The learned potential PET-OMat, finite-difference Hessian to precondition DFT's relaxation (36 atoms): 24 s on 4 vCPUs (AMD EPYC).", "VASP, vdW-DF3-opt2 relaxation (36 atoms, 8 k-points, 4 steps): 6.8 min on 32 vCPUs (AMD EPYC).", "VASP, vdW-DF3-opt2 single point with band energies (36 atoms, 12 k-points, bands at 92 k-points): 21 min on 32 vCPUs (AMD EPYC).", "Together these used 21 vCPU-hours."]}}